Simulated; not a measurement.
{"formula": "GdVO4", "space_group": "I4_1/amd", "property": "the elastic constants, and the bulk, shear and Young's moduli, in HSE06+D3", "method": {"name": "small strains in HSE06, starting from the crystal as relaxed in HSE06+D3", "program": "dft", "run_in": "HSE06+D3", "as_run": ["The DFT code strained the relaxed crystal in HSE06+D3. Its stresses aren't corrected for its coarse k-mesh, since we make no such correction for a magnetic insulator."], "in_general": "The crystal is relaxed in HSE06, with D3 dispersion if its ground state is in HSE06+D3 or has layers, chains or molecules, and strained slightly along each independent direction, in its magnetic order. Each cell's atoms are relaxed on a coarse k-mesh, and r²SCAN's change of stress on a fine one corrects for that, except in magnetic, correlated or nearly gapless insulators. The moduli are Hill's means at 0 K. The DFT code relaxes the crystal and each strained cell's atoms, and gives the stresses. Our own scripts combine them and fit the constants."}, "notes": ["The DFT code strained the relaxed crystal in HSE06+D3. Its stresses aren't corrected for its coarse k-mesh, since we make no such correction for a magnetic insulator."], "caution": "Some of these results are doubtful; see the notes after them.", "values": {"bulk_modulus_in_HSE06+D3_in_GPa": 141, "shear_modulus_in_HSE06+D3_in_GPa": 50, "Young's_modulus_in_HSE06+D3_in_GPa": 134}, "structure": {"origin_choice": 2, "cell": {"a": 7.156, "c": 6.293}, "sites": [["Gd", "4a", 0, 0.75, 0.125], ["V", "4b", 0, 0.25, 0.375], ["O", "16h", 0, 0.0678, 0.2039]], "relaxed_in": "HSE06+D3", "starting_structure": "a measured one from the Crystallography Open Database"}, "notes_on_the_results": {"notes": ["Elastic constants in GPa (atoms relaxed under strains of about 1%, x along a and y in the plane of a and b): C₁₁ = 257, C₁₂ = 47.0, C₁₃ = 88.0, C₃₃ = 329, C₄₄ = 47.6, C₆₆ = 13.6.", "A polycrystal, by Hill's mean: bulk modulus 141 GPa, shear modulus 50.1 GPa, Young's modulus 134 GPa, Poisson's ratio 0.34. The crystal is so anisotropic that the mean is only a rough guide, since Reuss's and Voigt's bounds put the shear modulus between 37.0 and 63.1 GPa."]}, "run_times": {"this_calculation": ["HSE06+D3 relaxation in a fixed cell for the elastic constants, 5 runs (12 atoms, 3×3×3 k-mesh, spin-polarised): from 22 s (2 steps) to 48 s (6 steps) on 16 vCPUs (AMD EPYC), summing to 2.6 min."]}}